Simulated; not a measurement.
{"formula": "InAs", "space_group": "F-43m", "property": "point defect", "of": {"defect": "P on As's site"}, "method": {"name": "DD-RSH-CAM supercell at one k-point, with the atoms relaxed from where r²SCAN+rVV10 left them after a search in PBEsol, and corrected for its size, with r²SCAN+rVV10's changes of energy in a larger supercell of 128 atoms", "program": "VASP 6.6.1, with our DFT code for the band gap and the permittivities, and pydefect 0.10.1 for the correction", "known_error": "This sort of defect wasn't checked systematically, but donors' levels deeper than 0.1 eV were 0.4 eV from measured ones on average, and anion vacancies' 0.2 eV; those tests had no larger supercell and no relaxation in the hybrid. This method failed a later check on impurities in Ge, which was that check's only host with a gap under 1 eV. It missed 3 of 7 measured levels, and we allowed at most a fifth. With each missed one put at a band edge, it was off by 30% of the gap on average, and a guess of mid-gap by 38%. That leaves out 23 more, which it hadn't settled or hadn't been run for."}, "notes": ["Those differ slightly, which adds to the error of any difference between the runs, and can by itself fail a check.", "Charges from +2 to −2 were calculated, in a supercell of 54 atoms whose images lie 12.9 Å apart. There, at one mean-value k-point, away from Γ, VASP relaxed 16 defect structures with PBEsol, and then, with r²SCAN+rVV10, the best at each charge that the defect held. A relaxation stops, often at its first step in the second functional, once it is predicted to gain under 4 meV more in the first or 8 meV in the second, and that gain is counted. One that runs out of steps may have up to 50 meV left. The size correction (after Kumagai and Oba) uses a static permittivity of 14.9, from our DFT code's perturbation theory with r²SCAN. That functional gives this crystal a direct gap of only 0.15 eV, so the permittivity is a rough one, from a coarse k-mesh that avoids the points of high symmetry.", "An electron that might trap itself beside it wasn't sought. Only the nearest neighbours are listed, so longer bonds may be left out."], "caution": "The crystal's structure or ground state is in some doubt; see the notes after the results.", "values": {"host_band_gap_eV": 0.47, "stable_charges": [0], "transition_levels": []}, "structure": {"cell": {"a": 6.082}, "sites": [["In", "4a", 0, 0, 0], ["As", "4c", 0.25, 0.25, 0.25]], "relaxed_in": "r²SCAN+rVV10", "starting_structure": "a measured one from the Crystallography Open Database"}, "ground_state": {"method": "r²SCAN+rVV10", "program": "our DFT code", "energy_above_hull_meV_per_atom": 0, "magnetic_order": "none"}, "notes_on_the_results": {"notes": ["VASP then relaxed the perfect cell and two of the defect's structures in DD-RSH-CAM, on the same lattice but without dispersion forces. The perfect cell's atoms hardly moved. The valence-band top is the perfect cell's highest level, moved by r²SCAN's step from its k-point to the true top, and the gap of 0.5 eV is DD-RSH-CAM's by our DFT code. DD-RSH-CAM's share of exact exchange falls from 100% at short range to 7% at long range, which is the inverse of the crystal's electronic permittivity, and is half way between at 0.4 Å.", "With r²SCAN+rVV10, VASP also relaxed the states that are stable or nearly so in a larger supercell, of 128 atoms whose images lie 17.2 Å apart, and corrected them likewise. That changed their energies by 0.00 eV at 0. DD-RSH-CAM wasn't run in that cell, and its energies at those charges are given the same changes.", "The defect is neutral at every Fermi level, with no level found in the gap. No positive state was found to be stable in the gap. No negative state was found to be stable in the gap.", "Counting from the valence-band top, the study from r²SCAN+rVV10's energies, in HSE06's gap of 0.4 eV, has no level in the gap.", "At a charge of 0, it has 4 In at 2.58 Å, where As had 4 In at 2.63 Å.", "The defect's own relaxation in DD-RSH-CAM gained 0.01 eV at +2 and 0.00 eV at 0.", "The functionals r²SCAN+rVV10, HSE06 and DD-RSH-CAM agree that this defect stays neutral, with no donor or acceptor level. These results aren't independent: each hybrid starts from r²SCAN+rVV10's structures and spins and tries no other charge, and r²SCAN+rVV10 takes HSE06's band edges.", "The remaining notes are on the crystal's structure and ground state.", "In r²SCAN+rVV10, a gap as narrow as this crystal's is often half the real one, or less."]}, "run_times": {"this_property": ["Our DFT code, r²SCAN DFPT permittivity and Born charges with their ground state (2 atoms, 9×9×9 k-mesh, 14×14×14 k-mesh for the density and further k-points of its own for the field's response): 18 s on 4 vCPUs (Intel Xeon).", "Our DFT code, RPA@r²SCAN dielectric matrix at one q-point with its ground state (2 atoms, 2×2×2 k-mesh, 505 empty bands, 150 eV screening cutoff): 3 s on 4 vCPUs (Intel Xeon).", "Our DFT code, DD-RSH-CAM single point (2 atoms, 7×7×7 k-mesh): 9 s on 16 vCPUs (Intel Xeon).", "Our DFT code, DD-RSH-CAM's screened stand-in single point with band energies, 2 runs (2 atoms, 7×7×7 k-mesh): 13 s (bands at 1 k-point) and 17 s (bands at 2 k-points) on 16 vCPUs (Intel Xeon).", "Our DFT code, r²SCAN single point, 2 runs (2 atoms): 2 s (6×6×6 k-mesh) and 6 s (9×9×9 k-mesh) on 4 vCPUs (AMD EPYC 9R45).", "Our DFT code, r²SCAN single point with band energies, 4 runs (2 atoms, 7×7×7 k-mesh): from 3 s (bands at 2 k-points) to 5 s (bands at 4 k-points) on 4 vCPUs, summing to 16 s.", "Our DFT code, HSE06 single point with band energies, 2 runs (2 atoms, 7×7×7 k-mesh): 5 s (bands at 1 k-point) and 17 s (bands at 2 k-points) on 16 vCPUs (AMD EPYC).", "Our DFT code, r²SCAN DFPT permittivity and Born charges with their ground state (2 atoms, 5×5×5 k-mesh): 16 s on 4 vCPUs (Intel Xeon Platinum 8488C).", "Our DFT code, r²SCAN DFPT Γ-point phonons with their ground state (2 atoms, 5×5×5 k-mesh): 31 s on 4 vCPUs (Intel Xeon Platinum 8259CL).", "pydefect, finite-size charge corrections, 14 runs: 2 to 3 s each on 4 vCPUs (Intel Xeon), summing to 29 s.", "Its runs, timed or not, include those on the perfect crystal, and the semilocal search for the defect's structures."]}}